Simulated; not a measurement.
{"formula": "CoCrS3", "space_group": "P2_1/m", "property": "electric field gradients and quadrupole couplings", "method": {"name": "r²SCAN", "program": "dft", "known_error": "In our tests on 74 crystals, none a known magnet or with a U, 83 quadrupole couplings lay typically 10% from the measured ones, but small ones can be far off, and in four salts with nearly degenerate d orbitals Fe's Mössbauer splittings were mostly 1.6 to 3 times too large."}, "notes": ["The gradients are for atoms at rest. Vzz is the tensor's principal value of largest size. A coupling is the size of eQVzz/h, for the isotope's tabulated quadrupole moment Q (Stone, IAEA, INDC(NDS)-0833, 2021). A site's number counts its element's sites in the structure's order.", "The gradients are those of the magnetic state, whose order, uneven filling of the orbitals or slight distortion can give a site a gradient or an asymmetry that the structure's symmetry forbids. Where it makes a site's atoms differ, the largest is given. An NQR line leaves out the hyperfine field of that order, which would split it.", "The remaining notes are on the crystal's structure and ground state.", "r²SCAN can choose the wrong magnetic order, or give one to a crystal that really has none."], "caution": "Some of these results are doubtful; see the notes after them.", "values": {"sites": {"Co": {"Vzz_1e21_V_per_m2": 1.82, "asymmetry": 0.98, "isotope": "59Co", "quadrupole_coupling_size_MHz": 18.5, "highest_NQR_line_MHz": 3.56}, "Cr": {"Vzz_1e21_V_per_m2": -1.54, "asymmetry": 0.13, "isotope": "53Cr", "quadrupole_coupling_size_MHz": 5.6, "highest_NQR_line_MHz": 2.81}, "S1": {"Vzz_1e21_V_per_m2": -1.3, "asymmetry": 0.94, "isotope": "33S", "quadrupole_coupling_size_MHz": 2.18, "highest_NQR_line_MHz": 1.24}, "S2": {"Vzz_1e21_V_per_m2": -2.74, "asymmetry": 0.23, "isotope": "33S", "quadrupole_coupling_size_MHz": 4.59, "highest_NQR_line_MHz": 2.32}, "S3": {"Vzz_1e21_V_per_m2": -2.22, "asymmetry": 0.27, "isotope": "33S", "quadrupole_coupling_size_MHz": 3.72, "highest_NQR_line_MHz": 1.88}}}, "structure": {"cell": {"a": 5.876, "b": 3.365, "c": 8.476, "beta": 103.63}, "sites": [["Co", "2e", 0.2352, 0.25, 0.4884], ["Cr", "2e", 0.3565, 0.25, 0.8368], ["S", "2e", 0.5393, 0.25, 0.3567], ["S", "2e", 0.7367, 0.25, 0.0016], ["S", "2e", 0.9747, 0.25, 0.6422]], "relaxed_in": "r²SCAN", "starting_structure": "a calculated one from the Alexandria database"}, "ground_state": {"method": "r²SCAN", "program": "dft", "energy_above_hull_meV_per_atom": 66, "magnetic_order": "ferromagnetic", "kind_of_order_is_decided_in_this_method": false}, "notes_on_the_results": {"notes": ["By Löwdin's projections, Co's d orbitals hold 7.76 electrons, and dxy + dx²−y² − (dxz + dyz)/2 − dz² is 0.00, with z along the axis of Vzz. These counts move charge from anions to cations, so they compare only between sites with like neighbours, and to about 0.03 electron. A positive imbalance makes Vzz more positive, but uneven p orbitals, which aren't counted, often outweigh it.", "Where the asymmetry is near 1, Vzz's sign and axis say little.", "The remaining notes are on the crystal's structure and ground state.", "The magnetic order is undecided, since the lowest states are too close to rank with confidence.", "The gap depends on the order: in r²SCAN and on the same k-points, another state, with opposed spins and no net moment, has a gap that is 0.27 eV wider.", "Calculated moments can open a gap as narrow as this crystal's in one that is really a metal, as r²SCAN's do in TaSe₂, though a real gap may also be wider."]}, "run_times": {"this_property": ["r²SCAN single point with electric field gradients (10 atoms, 288 k-points, spin-polarised): 22 s on 16 vCPUs (AMD EPYC).", "r²SCAN single point (10 atoms, 288 k-points, spin-polarised): 26 s on 16 vCPUs (AMD EPYC).", "Together these used 13 vCPU-minutes."]}}